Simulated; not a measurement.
{"formula": "KAgZn2Cl6", "space_group": "C2/c", "property": "electric field gradients and quadrupole couplings", "method": {"name": "r²SCAN+rVV10", "program": "dft", "known_error": "In our tests on 74 crystals, 83 quadrupole couplings of various elements lay typically 10% from the measured ones, and within 25% four times in five, though small ones can be far off."}, "notes": ["The gradients are for atoms at rest. Vzz is the tensor's principal value of largest size. A coupling is the size of eQVzz/h, for the isotope's tabulated quadrupole moment Q (Stone, IAEA, INDC(NDS)-0833, 2021). A site's number counts its element's sites in the structure's order.", "The remaining notes are on the crystal's structure and ground state.", "r²SCAN+rVV10 puts Cu's and Ag's filled d levels too high, so such a compound's gap is typically 1 to 2 eV too narrow, and can close."], "caution": "Some of these results are doubtful; see the notes after them.", "values": {"sites": {"K": {"Vzz_1e21_V_per_m2": 1.3, "asymmetry": 0.39, "isotope": "39K", "quadrupole_coupling_size_MHz": 1.89, "highest_NQR_line_MHz": 0.969}, "Ag": {"Vzz_1e21_V_per_m2": -10.8, "asymmetry": 0.03}, "Zn": {"Vzz_1e21_V_per_m2": 2.79, "asymmetry": 0.89, "isotope": "67Zn", "quadrupole_coupling_size_MHz": 8.22, "highest_NQR_line_MHz": 2.21}, "Cl1": {"Vzz_1e21_V_per_m2": 12.3, "asymmetry": 0.71, "Vzz_axis": "at 16° to its shortest bond (to Zn)", "isotope": "35Cl", "quadrupole_coupling_size_MHz": 24.2, "highest_NQR_line_MHz": 13.1}, "Cl2": {"Vzz_1e21_V_per_m2": 11.3, "asymmetry": 0.16, "Vzz_axis": "towards a neighbouring Zn", "isotope": "35Cl", "quadrupole_coupling_size_MHz": 22.3, "highest_NQR_line_MHz": 11.2}, "Cl3": {"Vzz_1e21_V_per_m2": -11.8, "asymmetry": 0.61, "Vzz_axis": "at 90° to its shortest bond (to Zn)", "isotope": "35Cl", "quadrupole_coupling_size_MHz": 23.2, "highest_NQR_line_MHz": 12.3}}}, "structure": {"cell": {"a": 12.746, "b": 13.045, "c": 6.438, "beta": 99.47}, "sites": [["K", "4e", 0, 0.102, 0.25], ["Ag", "4e", 0, 0.7155, 0.25], ["Zn", "8f", 0.1957, 0.4195, 0.2646], ["Cl", "8f", 0.1205, 0.2803, 0.1019], ["Cl", "8f", 0.1277, 0.0951, 0.6927], ["Cl", "8f", 0.1392, 0.4317, 0.5885]], "relaxed_in": "r²SCAN+rVV10", "starting_structure": "a calculated one from the Alexandria database"}, "ground_state": {"method": "r²SCAN+rVV10", "program": "dft", "energy_above_hull_meV_per_atom": 34, "magnetic_order": "none"}, "notes_on_the_results": {"notes": ["By Löwdin's projections, Cl1's p orbital along the axis of Vzz holds 1.78 electrons, and the two across it 1.94 each on average; Cl2's p orbital along the axis of Vzz holds 1.80 electrons, and the two across it 1.96 each on average; Cl3's p orbital along the axis of Vzz holds 1.98 electrons, and the two across it 1.84 each on average. These counts move charge from anions to cations, so they compare only between sites with like neighbours, and to about 0.03 electron. In our tests an imbalance of under 0.2 electron followed the gradient poorly.", "Where the asymmetry is near 1, Vzz's sign and axis say little."]}, "run_times": {"this_property": ["r²SCAN+rVV10 single point with electric field gradients (20 atoms, 75 k-points): 14 s on 16 vCPUs (Intel Xeon).", "r²SCAN+rVV10 single point (20 atoms, 75 k-points): 9 s on 16 vCPUs (AMD EPYC).", "Together these used 6.1 vCPU-minutes."]}}